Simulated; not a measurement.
{"formula": "Ce4UO10", "space_group": "I4/m", "property": "orbital make-up of the electronic states", "method": {"name": "r²SCAN+U (U = 1 eV on Ce and 1 eV on uranium), with Löwdin's projections of the states", "program": "dft", "known_error": "We haven't tested it with a U on an f shell, and without a U another choice of orbitals often changes a share by 10 to 60% of itself, and typically moves a centre by 0.1 eV, or by 0.3 for an early metal's d and 0.7 for a metal's p."}, "notes": ["The DFT code projects the states on free atoms' orbitals, made orthogonal by Löwdin's method, and our own script averages over energy, so counts and shares are approximate.", "A shell's centre is the mean energy of the middle 80% of its filled states, over all its element's atoms, and its marks are the means around their 10% and 90% points. Its count includes its share of the bonds, so a formally empty shell has one too.", "What a shell has below the lowest energy that is counted, as in the 2s bands of N, O and F, is left out, so its count can be short.", "Energies are from the Fermi level, and states are counted down to −12 eV. A shell may have gaps between its marks, so its centre is a mean and needn't be a level. Weight in a distant band can pull a mark far out, and the centre too.", "The U lowers the filled states of the shell that it acts on and raises the empty ones, so these figures depend on its size.", "In reality the 5f states of U are much changed by spin–orbit coupling and by correlation, which are left out, so their figures are only a rough guide.", "Densities of states are of both spins, and are converged to about 5%, except beside narrow peaks and in dips. Those at the Fermi level are averaged over about 0.1 eV, so beside a steep edge they take in its tail.", "Most metals' empty p shells aren't projected on, so their neighbours' counts and shares take in part of that weight.", "The d shells of Ce and U are wide enough to take in part of the neighbours' states, so their weight in the filled states and at the Fermi level can be too high.", "These states are calculated without spin–orbit coupling, which would split Ce 4f.", "The remaining notes are on the crystal's structure and ground state.", "The ground state's moments on uranium are the spins alone, without the orbital moments that spin–orbit coupling brings. The real moments on uranium, and their order, may be quite different, or they may vanish.", "r²SCAN+U can choose the wrong magnetic order, or give one to a crystal that really has none."], "caution": "The crystal's structure or ground state is in some doubt; see the notes after the results.", "structure": {"cell": {"a": 8.626, "c": 5.445}, "sites": [["Ce", "8h", 0.1989, 0.4005, 0], ["U", "2a", 0, 0, 0], ["O", "4d", 0, 0.5, 0.25], ["O", "16i", 0.0983, 0.1937, 0.2423]], "relaxed_in": "r²SCAN+U (U = 1 eV on Ce and 1 eV on uranium)", "starting_structure": "a calculated one from the Alexandria database"}, "values": {"filled_shells": {"Ce 5d": {"electrons_per_atom": 1.3, "centre_eV": -4.81, "lower_mark_eV": -5.8, "upper_mark_eV": -3.3}, "Ce 4f": {"electrons_per_atom": 0.9, "centre_eV": -2.48, "lower_mark_eV": -4.3, "upper_mark_eV": 0.0}, "U 6d": {"electrons_per_atom": 1.5, "centre_eV": -5.26, "lower_mark_eV": -5.9, "upper_mark_eV": -3.8}, "U 5f": {"electrons_per_atom": 2.4, "centre_eV": -2.88, "lower_mark_eV": -4.7, "upper_mark_eV": -0.9}, "O 2p": {"electrons_per_atom": 4.7, "centre_eV": -3.95, "lower_mark_eV": -5.5, "upper_mark_eV": -2.7}}, "states_at_the_fermi_level_per_eV_per_atom": 0.51, "mean_states_per_eV_per_atom_in_ranges_from_the_fermi_level": {"−1.5 to 0 eV": 0.088, "−0.3 to 0 eV": 0.22, "0 to 0.3 eV": 0.63, "0 to 1.5 eV": 2.16}, "shares_at_the_fermi_level_percent": {"Ce 4f": 95, "U 5f": 2, "O 2p": 2, "Ce 5d": 1}, "states_at_the_fermi_level_per_eV_per_atom_of_its_element": {"Ce 5d": 0.018, "Ce 4f": 1.8, "U 6d": 0.009, "U 5f": 0.17, "O 2p": 0.014}}, "ground_state": {"method": "r²SCAN+U", "program": "dft", "energy_above_hull_meV_per_atom": 7, "magnetic_order": "ferromagnetic"}, "notes_on_the_results": {"notes": ["Within 1.5 eV of the Fermi level the density of states, per eV and atom and averaged over about 0.1 eV, is highest (4.25) at +0.60 eV. It stays above half of that from +0.38 to +0.78 eV. Unaveraged, it is under 0.002, as in a gap or a very light band, from about −2.27 to −1.07 eV.", "The remaining notes are on the crystal's structure and ground state.", "An order of the f orbitals strains the crystal by up to 1.6% and shifts atoms by up to 0.06 Å, which is averaged out in the structure that is given.", "The electrons with a U may settle in several states, and this is the lowest that a search found in this cell. An order of f orbitals can distort a crystal far more here than it really does.", "The ground state's Fermi level lies about 0.1 eV above a gap of about 0.8 eV, with 1 electron between them for every 15 atoms.", "The crystal comes out as a metal with its U, which suits insulators: a U favours moments, and an order of charges or orbitals that would open a gap can be missed."]}, "run_times": {"this_property": ["r²SCAN+U single point with density of states (15 atoms, 8×8×8 k-mesh, 14×14×14 k-mesh for the density of states, spin-polarised): 4.5 min on 16 vCPUs (AMD EPYC)."]}}